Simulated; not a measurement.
{"formula": "KTiPSe5", "space_group": "C2/m", "property": "Seebeck coefficient against doping and temperature", "of": {"carriers": "holes"}, "method": {"name": "Boltzmann equation at a constant relaxation time, on HSE06's bands with spin–orbit coupling, as our own script fitted them to its levels and r²SCAN's", "program": "The DFT code and BoltzTraP2 26.3.1", "known_error": "In our only tests with gaps over 1 eV in r²SCAN, on three oxides and TiCoSb, whose gaps reach 2.2 eV, it fell short of all 14 measured coefficients, typically by a third. Our checks add no k-points between the lines that a note describes, so a value can occasionally be off by several times what they show, above all where many bands cross near an edge, as in a supercell."}, "notes": ["Each mass is that of one parabolic band with as many holes and the same conductivity or Seebeck coefficient.", "The values without an axis are for grains of all orientations side by side. In so low a symmetry the axes are the conductivity's principal ones, which are found anew at each doping and temperature.", "While one sign of carrier conducts, the coefficient depends on how the relaxation time changes with energy, and not on its length. The second set of values has scattering in proportion to the density of states, which in doped crystals missed measurements by more, nearly always falling short, and sometimes had the wrong sign.", "The highest power factor is sought among the dopings of 10¹⁷ to 10²¹ per cm³ that give the coefficient the carriers' own sign, and leave the Fermi level within 0.5 eV of the gap.", "Doping only moves the Fermi level in the static crystal's bands, which is crude at 10²¹ per cm³. Phonon drag and polarons are left out, and whether the crystal can be so doped or so heated isn't calculated."], "caution": "The crystal's structure or ground state is in some doubt; see the notes after the results.", "values": {"net_doping_per_cm3": [1e+18, 1e+19, 1e+20, 1e+21], "seebeck_coefficient_microvolt_per_K": {"300 K": [625, 428, 237, 77], "600 K": [713, 514, 318, 134], "900 K": [755, 558, 360, 167]}, "seebeck_coefficient_with_scattering_by_density_of_states_microvolt_per_K": {"300 K": [558, 360, 174, 49], "600 K": [659, 461, 266, 92], "900 K": [710, 514, 316, 130]}, "seebeck_coefficient_by_axis_microvolt_per_K": {"best conducting": {"300 K": [639, 441, 248, 63], "600 K": [700, 502, 304, 105], "900 K": [732, 534, 335, 136]}, "second": {"300 K": [597, 400, 208, 95], "600 K": [719, 521, 327, 164], "900 K": [775, 580, 384, 197]}, "third": {"300 K": [612, 416, 233, 165], "600 K": [781, 583, 389, 211], "900 K": [817, 619, 421, 220]}}, "conductivity_over_relaxation_time_1e18_per_ohm_m_s": {"300 K": [0.016, 0.16, 1.5, 11], "600 K": [0.012, 0.11, 1.1, 9.3], "900 K": [0.0091, 0.091, 0.89, 7.8]}, "conductivity_over_relaxation_time_by_axis_1e18_per_ohm_m_s": {"best conducting": {"300 K": [0.031, 0.31, 3.0, 24], "600 K": [0.023, 0.23, 2.2, 17], "900 K": [0.016, 0.16, 1.6, 13]}, "second": {"300 K": [0.013, 0.13, 1.2, 6.3], "600 K": [0.0085, 0.085, 0.82, 7.0], "900 K": [0.0072, 0.072, 0.71, 6.6]}, "third": {"300 K": [0.0036, 0.036, 0.32, 2.6], "600 K": [0.0034, 0.034, 0.34, 3.7], "900 K": [0.0037, 0.037, 0.37, 3.9]}}, "undoped_seebeck_coefficient_microvolt_per_K": {"900 K": -114}, "undoped_seebeck_coefficient_with_scattering_by_density_of_states_microvolt_per_K": {"900 K": -353}, "undoped_seebeck_coefficient_by_axis_microvolt_per_K": {"best conducting": {"900 K": -645}, "second": {"900 K": 995}, "third": {"900 K": 288}}, "undoped_conductivity_over_relaxation_time_1e18_per_ohm_m_s": {"900 K": 0.00042}, "undoped_conductivity_over_relaxation_time_by_axis_1e18_per_ohm_m_s": {"best conducting": {"900 K": 0.0008}, "second": {"900 K": 0.00034}, "third": {"900 K": 0.00012}}, "undoped_carriers_of_each_sign_per_cm3": {"900 K": 2e+16}, "fermi_level_below_the_valence_band_top_eV": {"300 K": [-0.12, -0.06, 0.0, 0.1], "600 K": [-0.31, -0.19, -0.07, 0.08], "900 K": [-0.52, -0.35, -0.16, 0.04]}, "conductivity_mass_in_electron_masses": {"300 K": [1.8, 1.8, 1.9, 2.6], "600 K": [2.4, 2.5, 2.5, 3.0], "900 K": [3.1, 3.1, 3.2, 3.6]}, "seebeck_mass_in_electron_masses": {"300 K": [2.8, 2.8, 2.8, 2.7], "600 K": [2.7, 2.7, 2.7, 2.6], "900 K": [2.5, 2.5, 2.5, 2.4]}, "highest_power_factor_over_relaxation_time_1e10_W_per_m_K2_s": {"300 K": 9.9, "600 K": 18, "900 K": 22}, "doping_at_that_power_factor_per_cm3": {"300 K": 3e+20, "600 K": 6e+20, "900 K": 8e+20}, "seebeck_coefficient_at_that_power_factor_microvolt_per_K": {"300 K": 162, "600 K": 174, "900 K": 183}, "gap_of_these_bands_eV": 1.63}, "structure": {"cell": {"a": 18.388, "b": 7.361, "c": 6.582, "beta": 98.51}, "sites": [["K", "4i", 0.229, 0, 0.2269], ["Ti", "4g", 0, 0.2243, 0], ["P", "4i", 0.3631, 0, 0.7822], ["Se", "4i", 0.0622, 0, 0.8162], ["Se", "4i", 0.2447, 0, 0.7362], ["Se", "4i", 0.4143, 0, 0.1137], ["Se", "8j", 0.0861, 0.2591, 0.3412]], "relaxed_in": "r²SCAN+rVV10", "starting_structure": "a calculated one from the Materials Project"}, "ground_state": {"method": "r²SCAN+rVV10", "program": "dft", "energy_above_hull_meV_per_atom": 0, "magnetic_order": "none"}, "notes_on_the_results": {"notes": ["The bands are r²SCAN's, corrected by a fit to HSE06's own levels at 34 k-points. Near the edges the fit misses a point that is left out of it by about 5 meV, on average.", "The bands have a gap of 1.63 eV, against a gap of 1.05 eV in r²SCAN with spin–orbit coupling.", "Within 0.3 eV of their top, the valence bands have maxima at a point near k = (0.02, 0.25, 0) (2 valleys), at a point near k = (0, 0.27, 0) (2 valleys, 0.17 eV lower) and at Γ (one valley, 0.24 eV lower). Here k is in the reciprocal axes of the conventional cell. Valleys with a barrier of under 15 meV between them count as one. Where two bands cross, the interpolation can make the crossing look like a valley.", "The sums count the calculated bands' states within 1.2 eV of the band edges, with BoltzTraP2's limit on the Fermi function's argument (fd._FD_XMAX) set to 60. For the second set, our script finds the mean squared velocity at each energy in bins of 0.005 meV, on up to eight randomly shifted k-meshes.", "BoltzTraP2 interpolated the bands from 438 k-points that symmetry leaves distinct, and misses further points near the edges by about 1 meV. The crystal's lattice planes lie up to 9.1 Å apart, so each k-point near a band edge was put on a line of 12 across the zone, at right angles to those planes. As a check, the sums were repeated with lines of half as many, and with a Fourier series that is smoother from one line to the next, each time with other random shifts. That changes the given tables of Seebeck coefficients and conductivities by 2% or less, with a coefficient's size taken as at least 86 μV/K and at most 500.", "The undoped values hang on the gap, and the coefficient above all on the assumption that electrons and holes have the same relaxation time. At 900 K they hold only for a perfect crystal, since a real one's defects can outnumber so few carriers. At 300 and 600 K so few carriers cross the gap that they aren't given.", "The remaining notes are on the crystal's structure and ground state.", "At its size, the gap in r²SCAN+rVV10 is typically 20 to 40% too narrow, by our tests, and can be under half the real one."]}, "run_times": {"this_property": ["r²SCAN single point (16 atoms, 24 k-points): 10 s on 4 vCPUs (AMD EPYC).", "r²SCAN single point (16 atoms, 90 k-points): 9 s on 16 vCPUs (AMD EPYC).", "r²SCAN single point with band energies, 2 runs (16 atoms, 24 k-points): 13 s (bands at 39 k-points) and 17 s (bands at 75 k-points) on 16 vCPUs (AMD EPYC).", "r²SCAN single point with band energies (16 atoms, 24 k-points, bands at 15 k-points): 28 s on 4 vCPUs (Intel Xeon).", "r²SCAN+SOC single point with band energies, 11 runs (16 atoms, 24 k-points): from 12 s (bands at 5 k-points) to 5.9 min (bands at 67 k-points) on 16 vCPUs, summing to 17 min.", "Gaussian-process model of a hybrid's correction to the bands, 3 runs: 1 to 2 s each on 4 vCPUs (Intel Xeon), summing to 5 s.", "HSE06+SOC single point with band energies, 4 runs (16 atoms, 9 k-points, light settings): from 73 s (bands at 6 k-points) to 2.9 min (bands at 9 k-points) on 32 vCPUs (AMD EPYC), summing to 8.5 min.", "BoltzTraP2, band interpolation and Boltzmann transport, 3 runs (16 atoms, 14 bands): from 12 s to 12 s (both of those: 438 irreducible k-points) on 4 vCPUs (AMD EPYC), summing to 36 s.", "BoltzTraP2, band interpolation and search for valleys (16 atoms, 14 bands, 175 irreducible k-points): 3 s on 4 vCPUs (AMD EPYC).", "Together these used 9.3 vCPU-hours."]}}